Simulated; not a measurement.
{"material": "amorphous B₇₀N₃₀ at 2.230 g/cm³", "family": "covalent amorphous films", "design": {"base": "B", "second": "N", "second_percent": 30, "third": null, "third_percent": 0, "fourth": null, "fourth_percent": 0, "packing": 72}, "nominal_atomic_percent": {"B": 70.0, "N": 30.0}, "method": "One cell of this glass, which learned potentials quenched from the melt and DFT then relaxed. One cell's values scatter about the glass's. Springs hindered gas molecules from forming while it was hot, and where there is Si they also hinder any O from bonding to C or H. The density is an input. So fast a quench leaves far more dangling bonds than a real film has, and the composition may really crystallise or unmix. VASP then calculated the cells in r²SCAN+rVV10 at one k-point, without spin. A cell counts as relaxed if no force is over 0.15 eV/Å. A learned potential proposes how the ions follow a strain or a field, and directions in which it slides are pinned. That can leave one cell's modulus a fifth too high. The moduli are Voigt's averages, an upper bound. Neighbours are counted within 0.4 Å of the sum of their covalent radii but not across four-membered rings, and their means are over the atoms other than hydrogen. The mean bond length averages each kind of bond's median, and leaves out bonds to hydrogen. The formation energy is from the elements' crystals and molecules, whose runs had their own cutoff and k-meshes, with no correction. The electrons' responses are plain r²SCAN's. The spectrum is of independent electrons on a finer mesh, with the empty bands raised by HSE06's shift. The index is at 633 nm, from ε∞ in a finite field, with that spectrum's dispersion. A defect's absorption can pull a cell's index below √ε∞.", "check_against_measurements": {"summary": "Against measurements on deposited films, at their measured densities, this method's mean error, and its root-mean-square error in a change, were: Young's modulus 15% high and 31% (9 cases, and 4 with no value); index 31% high and 76% (10 cases, and 7 with no value); dielectric constant κ 4% low and 23% (13 cases, and 1 with no value). Over amorphous materials of all sorts, they were 1% high and 2% for 50 bond lengths, and 1% high and 13% for 53 coordination numbers. The index did no better than predicting no change. No formation energy or thermal conductivity was compared.", "properties": {"Young's modulus": {"bar": "missed, with an error in a change of 31%, against a bar of 22% and 143% for predicting no change", "least_change_taken_as_resolved": "37%"}, "dielectric constant κ": {"bar": "missed, with an error in a change of 23%, against a bar of 15% and 40% for predicting no change", "least_change_taken_as_resolved": "27%"}, "mean bond length": {"bar": "missed, with an error in a change of 2.7% among films, against a bar of 2% and 22% for predicting no change", "least_change_taken_as_resolved": "4%"}, "mean coordination number": {"bar": "missed, with an error in a change of 13% (15% among films), against a bar of 10% and 69% for predicting no change", "least_change_taken_as_resolved": "17%"}}, "failed": {"refractive index": "an error in a change of 76%, against a bar of 3.5% and 18% for predicting no change"}}, "atoms_in_the_cell": {"B": 70, "N": 30}, "density_g_per_cm3": 2.23, "youngs_modulus_gpa": 253.674, "mean_coordination": 4.1, "mean_bond_length_angstrom": 1.643, "formation_energy_ev_per_atom": -0.447, "pressure_gpa": -4.889, "bulk_modulus_gpa": 158.429, "shear_modulus_gpa": 102.857, "electronic_dielectric_constant": 6.762, "hse06_gap_between_levels_at_gamma_ev": 1.464, "failures": [], "structure_from_the_learned_potential": {"cubic_cell_side_angstrom": 9.57, "positions_angstrom": {"B": [[3.191, 7.66, 6.559], [3.991, 8.809, 3.453], [4.824, 0.818, 1.781], [2.836, 2.672, 3.773], [5.843, 1.872, 2.704], [7.083, 8.27, 3.102], [8.149, 2.686, 7.518], [2.713, 2.898, 0.622], [5.289, 9.245, 8.376], [8.958, 9.502, 4.418], [5.776, 3.48, 3.365], [2.474, 6.893, 4.226], [6.525, 8.116, 0.353], [0.211, 1.449, 1.028], [8.054, 0.835, 0.945], [5.445, 5.009, 2.614], [6.277, 1.222, 6.723], [8.965, 5.712, 6.496], [3.912, 5.224, 1.629], [4.598, 6.611, 2.733], [0.236, 3.015, 1.698], [1.92, 4.359, 9.285], [3.36, 3.513, 8.785], [6.3, 1.825, 9.129], [6.191, 6.391, 3.336], [1.309, 0.722, 0.02], [4.876, 3.697, 4.784], [2.537, 7.834, 9.568], [6.652, 5.218, 5.57], [5.11, 6.949, 7.804], [2.269, 0.627, 7.902], [8.778, 2.696, 0.36], [1.282, 8.719, 0.785], [0.789, 7.946, 5.968], [7.344, 2.68, 2.877], [1.54, 0.948, 5.242], [3.048, 3.607, 2.215], [8.18, 3.651, 1.701], [3.652, 9.524, 9.016], [5.397, 2.384, 0.982], [4.965, 0.881, 0.049], [1.558, 3.852, 1.409], [5.715, 0.882, 4.238], [8.078, 7.086, 4.743], [0.453, 5.474, 4.28], [0.61, 1.75, 2.898], [2.156, 5.245, 2.258], [9.072, 3.139, 3.234], [3.204, 2.533, 6.313], [4.665, 4.522, 7.102], [9.258, 0.396, 2.231], [7.143, 2.282, 1.136], [7.948, 1.711, 5.097], [0.405, 4.378, 8.439], [8.608, 3.857, 5.514], [9.537, 6.927, 8.213], [2.855, 1.388, 9.42], [3.965, 5.114, 9.363], [2.664, 6.14, 0.533], [6.202, 7.499, 2.013], [8.609, 1.422, 3.552], [2.829, 8.479, 7.962], [2.802, 9.389, 1.014], [4.282, 3.66, 0.808], [5.02, 8.778, 5.948], [1.241, 8.81, 8.488], [9.101, 5.817, 0.777], [6.807, 5.73, 1.832], [1.136, 5.341, 0.83], [8.77, 8.193, 0.707]], "N": [[8.869, 6.967, 9.5], [6.885, 2.003, 7.835], [6.583, 1.386, 5.312], [8.987, 3.266, 8.566], [3.799, 3.356, 7.396], [7.843, 4.846, 6.322], [8.601, 2.557, 6.098], [2.195, 7.438, 5.573], [7.984, 8.397, 4.14], [6.912, 6.249, 4.587], [5.37, 4.56, 5.828], [9.29, 4.219, 4.28], [1.653, 5.852, 3.6], [0.387, 8.069, 7.476], [4.672, 7.45, 6.443], [3.625, 2.96, 4.961], [5.774, 7.884, 8.718], [2.288, 1.369, 6.483], [3.717, 0.047, 2.243], [1.733, 1.722, 3.937], [3.61, 7.389, 3.482], [7.679, 9.1, 0.403], [5.473, 0.109, 6.984], [0.195, 5.585, 7.64], [8.009, 5.13, 1.462], [4.844, 9.343, 4.545], [4.75, 5.558, 8.144], [9.35, 6.651, 5.372], [0.127, 8.57, 1.75], [0.558, 9.347, 5.202]]}}, "structure_relaxed_by_dft": {"cubic_cell_side_angstrom": 9.57, "positions_angstrom": {"B": [[3.203, 7.695, 6.586], [3.999, 8.822, 3.483], [4.932, 0.748, 1.742], [2.791, 2.75, 3.802], [5.684, 1.843, 2.865], [7.217, 8.287, 2.671], [8.236, 2.693, 7.421], [2.686, 2.897, 0.625], [5.427, 9.268, 8.401], [9.028, 9.414, 4.241], [4.805, 3.251, 2.723], [2.426, 6.925, 4.261], [6.271, 7.996, 0.639], [0.219, 1.452, 1.041], [8.062, 0.844, 1.569], [5.063, 4.914, 3.087], [6.389, 1.182, 6.682], [8.963, 5.757, 6.489], [3.838, 5.282, 1.68], [4.483, 6.587, 2.781], [0.241, 3.037, 1.653], [1.987, 4.451, 9.297], [3.249, 3.371, 8.698], [6.47, 1.728, 9.057], [6.07, 6.18, 3.442], [1.343, 0.784, 0.033], [4.596, 4.12, 4.749], [2.576, 7.85, 9.5], [6.68, 5.258, 5.624], [5.124, 6.933, 7.904], [2.35, 0.674, 7.83], [8.883, 2.765, 0.233], [1.391, 8.774, 0.706], [0.782, 7.982, 5.964], [7.303, 2.23, 2.502], [1.532, 0.981, 5.224], [3.079, 3.632, 2.197], [8.173, 3.609, 1.642], [3.765, 0.101, 8.952], [5.555, 2.298, 1.079], [5.171, 0.867, 0.058], [1.571, 3.876, 1.405], [5.65, 0.905, 4.297], [8.049, 7.117, 4.631], [0.368, 5.504, 4.236], [0.655, 1.831, 2.887], [2.099, 5.326, 2.258], [8.981, 3.11, 3.16], [3.201, 2.585, 6.281], [4.707, 4.502, 7.15], [9.556, 0.36, 2.276], [7.379, 2.281, 0.826], [7.982, 1.688, 5.027], [0.478, 4.439, 8.385], [8.609, 3.849, 5.461], [9.536, 7.021, 8.262], [2.836, 1.509, 9.282], [3.983, 5.075, 9.444], [2.658, 6.17, 0.551], [6.028, 7.22, 2.137], [8.609, 1.346, 3.425], [2.897, 8.574, 7.954], [2.92, 9.405, 0.98], [4.354, 3.665, 0.944], [5.085, 8.723, 5.987], [1.286, 8.823, 8.461], [9.013, 5.823, 0.744], [6.774, 5.693, 1.932], [1.08, 5.369, 0.839], [8.818, 8.147, 0.959]], "N": [[8.817, 7.065, 9.556], [7.009, 1.974, 7.743], [6.628, 1.374, 5.268], [9.127, 3.282, 8.441], [3.822, 3.349, 7.378], [7.874, 4.818, 6.329], [8.682, 2.536, 5.994], [2.185, 7.449, 5.609], [8.05, 8.342, 3.869], [6.874, 6.284, 4.631], [5.389, 4.599, 5.835], [9.187, 4.248, 4.183], [1.595, 5.887, 3.599], [0.365, 8.149, 7.482], [4.691, 7.408, 6.526], [3.507, 3.19, 4.965], [5.781, 7.879, 8.858], [2.327, 1.399, 6.428], [3.788, 9.568, 2.208], [1.735, 1.798, 3.939], [3.554, 7.416, 3.508], [7.534, 8.923, 1.289], [5.632, 0.041, 6.99], [0.179, 5.678, 7.667], [7.907, 5.087, 1.417], [4.824, 9.322, 4.608], [4.769, 5.506, 8.219], [9.308, 6.684, 5.345], [0.349, 8.557, 1.759], [0.558, 9.362, 5.151]]}}, "run_times": ["melt and quenches on learned NEPs in LAMMPS, and an anneal on PET-MAD-S 1.6, 6 runs (100 atoms): 4,762 to 5,986 s each on 4 vCPUs (AMD EPYC).", "r²SCAN+rVV10 relaxation in VASP, 4 runs (100 atoms): 394 to 806 s each on 16 vCPUs (AMD EPYC, Intel Xeon).", "r²SCAN response to a field in VASP, 3 runs (100 atoms): 722 to 1,315 s each on 16 vCPUs (AMD EPYC, Intel Xeon).", "r²SCAN+rVV10 force constants in VASP, 3 runs (100 atoms): 449 to 705 s each on 16 vCPUs (AMD EPYC).", "r²SCAN+rVV10 elastic constants in VASP, 4 runs (100 atoms): 981 to 1,826 s each on 16 vCPUs (AMD EPYC).", "HSE06 levels in VASP, 3 runs (100 atoms): 64 to 85 s each on 16 vCPUs (AMD EPYC).", "r²SCAN optical spectrum in VASP, 3 runs (100 atoms): 141 to 306 s each on 16 vCPUs (AMD EPYC, Intel Xeon)."]}